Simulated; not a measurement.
{"formula": "Ca7Sn2GeN2", "space_group": "Cmmm", "property": "Mössbauer parameters", "of": {"nucleus": "119Sn"}, "method": {"name": "r²SCAN", "program": "dft", "known_error": "In our tests its isomer shifts missed 27 measured ones by 0.12 mm/s on average, and its splittings were typically a quarter off, and too large for tin(II)."}, "notes": ["The parameters are for atoms at rest. Velocities are for the γ ray of 23.87 keV. The splitting has the sign of eQVzz, for the excited level's tabulated quadrupole moment Q of −132 mb (Stone, IAEA, INDC(NDS)-0833, 2021).", "The isomer shift is against CaSnO₃ or SnO₂, from the density at the nucleus by a straight line that is fitted to the measured shifts of 27 sites. How well it ranks similar crystals hasn't been tested.", "Spin–orbit coupling is left out, which can move the gradients at and beside Sn. In our tests it moved some heavy elements' by next to nothing, and Bi's in Bi₂Se₃ by over half."], "structure": {"cell": {"a": 4.789, "b": 23.941, "c": 4.895}, "sites": [["Ca", "2a", 0, 0, 0], ["Ca", "4i", 0, 0.1967, 0], ["Ca", "4i", 0, 0.4052, 0], ["Ca", "4j", 0, 0.091, 0.5], ["Sn", "4j", 0, 0.2917, 0.5], ["Ge", "2c", 0.5, 0, 0.5], ["N", "4i", 0, 0.1018, 0]], "relaxed_in": "r²SCAN", "starting_structure": "a calculated one from the Open Quantum Materials Database"}, "values": {"sites": {"Sn": {"isomer_shift_mm_per_s": 2.01, "quadrupole_splitting_mm_per_s": 2.26, "Vzz_1e21_V_per_m2": -26.7, "asymmetry": 0.37, "Vzz_axis": "along c"}}}, "ground_state": {"method": "r²SCAN", "program": "dft", "energy_above_hull_meV_per_atom": 0, "magnetic_order": "none"}, "notes_on_the_results": {"notes": ["By Löwdin's projections, Sn's valence shell holds 1.46 s and 3.11 p electrons, of which the p orbital along the axis of Vzz holds 1.30 electrons, and the two across it 0.91 each on average. These counts move charge from anions to cations, so they compare only between sites with like neighbours, and to about 0.03 electron. In our tests such counts followed large changes of a gradient, but not always those of about 10%. In a few test crystals an s electron was worth about +3.6 mm/s of shift, and a p electron −0.4."]}, "run_times": {"this_property": ["r²SCAN single point with electric field gradients, 2 runs (12 atoms): 13 s (384 k-points) and 16 s (720 k-points) on 16 vCPUs (AMD EPYC).", "r²SCAN single point (12 atoms, 384 k-points): 16 s on 16 vCPUs (AMD EPYC).", "Together these used 12 vCPU-minutes."]}}